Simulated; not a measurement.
{"formula": "Ba6Bi2AsP", "space_group": "P2_1/c", "property": "spin–orbit splittings at the band edges", "method": {"name": "r²SCAN with spin–orbit coupling", "program": "dft", "known_error": "In our tests on 11 semiconductors with no atom heavier than tellurium, r²SCAN's split-off energies were typically 5% under the measured ones (in Carrier and Wei, arXiv:cond-mat/0403409), while its gaps are usually too narrow, and its spin splittings have had only one test against measurement (Sakano et al., arXiv:1205.3005)."}, "notes": ["The bands, and so the gap, were made self-consistent with spin–orbit coupling, with no atom moved.", "The crystal has an inversion, which with time reversal keeps every level twofold, so no band's spins are split."], "caution": "Some of these results are doubtful; see the notes after them.", "structure": {"cell": {"a": 8.282, "b": 8.9, "c": 14.516, "beta": 124.81}, "sites": [["Ba", "4e", 0.1312, 0.1903, 0.4405], ["Ba", "4e", 0.2542, 0.6947, 0.4398], ["Ba", "4e", 0.3713, 0.052, 0.2525], ["Bi", "4e", 0.2246, 0.0753, 0.75], ["As", "2a", 0, 0, 0], ["P", "2d", 0.5, 0, 0.5]], "relaxed_in": "r²SCAN+rVV10", "starting_structure": "a calculated one from the Alexandria database"}, "values": {"r²SCAN_gap_without_the_coupling_eV": 1.0, "r²SCAN_gap_with_the_coupling_eV": 0.91, "valence_top_at": "Γ", "conduction_bottom_at": "Γ", "valence_spin_splitting_meV": 0, "valence_spin_splitting_coefficient_α_eV_Å": 0, "conduction_spin_splitting_meV": 0, "conduction_spin_splitting_coefficient_α_eV_Å": 0}, "ground_state": {"method": "r²SCAN+rVV10", "program": "dft", "energy_above_hull_meV_per_atom": 13, "magnetic_order": "none"}, "notes_on_the_results": {"notes": ["Without the coupling, the valence edge at Γ has three levels within 113 meV. With it, the second pair of levels there lies 66 meV lower than the first, and the third 186 meV lower. The closest fit to one threefold level has a split-off energy of 132 meV. That doesn't count as a value, since without the coupling another level lies only 38 meV beyond them, and may be among those pairs.", "Without the coupling, the conduction edge isn't a threefold level that lies clear of the other bands, so it gets no split-off energy.", "The remaining notes are on the crystal's structure and ground state.", "Spin–orbit coupling narrows the gap in r²SCAN+rVV10 little, if at all. In our tests on such compounds of Pb, Bi or Po, that gap was typically 20 to 30% narrower than HSE06's, which may itself be too wide."]}, "run_times": {"this_property": ["r²SCAN single point (20 atoms, 12 k-points): 24 s on 4 vCPUs (AMD EPYC).", "r²SCAN single point (20 atoms, 54 k-points): 15 s on 16 vCPUs (AMD EPYC).", "r²SCAN single point with band energies, 2 runs (20 atoms, 12 k-points): 14 s (bands at 11 k-points) and 28 s (bands at 55 k-points) on 16 vCPUs (AMD EPYC).", "r²SCAN+SOC single point with band energies (20 atoms, 12 k-points, with a search for the band edges over many further k-points): 54 s on 16 vCPUs (AMD EPYC).", "Together these used 31 vCPU-minutes."]}}